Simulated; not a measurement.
{"formula": "Mg3CrTa3N8", "space_group": "R-3m", "property": "electric field gradients and quadrupole couplings", "method": {"name": "r²SCAN", "program": "dft", "known_error": "In our tests on 74 crystals, none a known magnet or with a U, 83 quadrupole couplings lay typically 10% from the measured ones, but small ones can be far off, and in four salts with nearly degenerate d orbitals Fe's Mössbauer splittings were mostly 1.6 to 3 times too large."}, "notes": ["The gradients are for atoms at rest. Vzz is the tensor's principal value of largest size. A coupling is the size of eQVzz/h, for the isotope's tabulated quadrupole moment Q (Stone, IAEA, INDC(NDS)-0833, 2021). A site's number counts its element's sites in the structure's order.", "Spin–orbit coupling is left out, which can move the gradients at and beside Ta. In our tests it moved some heavy elements' by next to nothing, and Bi's in Bi₂Se₃ by over half.", "The gradients are those of the magnetic state, whose order, uneven filling of the orbitals or slight distortion can give a site a gradient or an asymmetry that the structure's symmetry forbids. Where it makes a site's atoms differ, the largest is given. An NQR line leaves out the hyperfine field of that order, which would split it.", "The remaining notes are on the crystal's structure and ground state.", "A non-collinear magnetic order, of which none was calculated, may be lower.", "r²SCAN can choose the wrong magnetic order, or give one to a crystal that really has none."], "caution": "The crystal's structure or ground state is in some doubt; see the notes after the results.", "values": {"sites": {"Mg": {"Vzz_1e21_V_per_m2": -0.16, "asymmetry": 0.38, "isotope": "25Mg", "quadrupole_coupling_size_MHz": 0.771, "highest_NQR_line_MHz": 0.225}, "Cr": {"Vzz_1e21_V_per_m2": -2.05, "asymmetry": 0.07, "isotope": "53Cr", "quadrupole_coupling_size_MHz": 7.44, "highest_NQR_line_MHz": 3.72}, "Ta": {"Vzz_1e21_V_per_m2": 17.0, "asymmetry": 0.41, "isotope": "181Ta", "quadrupole_coupling_size_MHz": 1306, "highest_NQR_line_MHz": 275}, "N1": {"Vzz_1e21_V_per_m2": -0.07, "asymmetry": 0.12, "Vzz_axis": "at 49° to its shortest bond (to Ta)", "isotope": "14N", "quadrupole_coupling_size_MHz": 0.035, "highest_NQR_line_MHz": 0.027}, "N2": {"Vzz_1e21_V_per_m2": -0.51, "asymmetry": 0.61, "Vzz_axis": "at right angles to c", "isotope": "14N", "quadrupole_coupling_size_MHz": 0.254, "highest_NQR_line_MHz": 0.229}}}, "structure": {"cell": {"a": 6.093, "c": 15.155}, "sites": [["Mg", "9d", 0.5, 0, 0.5], ["Cr", "3a", 0, 0, 0], ["Ta", "9e", 0.5, 0, 0], ["N", "6c", 0, 0, 0.2538], ["N", "18h", 0.1659, 0.8341, 0.0735]], "relaxed_in": "r²SCAN", "starting_structure": "a calculated one from the Alexandria database"}, "ground_state": {"method": "r²SCAN", "program": "dft", "energy_above_hull_meV_per_atom": 83, "magnetic_order": "antiferromagnetic"}, "notes_on_the_results": {"notes": ["By Löwdin's projections, N1's p orbital along the axis of Vzz holds 1.53 electrons, and the two across it 1.51 each on average; N2's p orbital along the axis of Vzz holds 1.49 electrons, and the two across it 1.47 each on average. These counts move charge from anions to cations, so they compare only between sites with like neighbours, and to about 0.03 electron. In our tests an imbalance of under 0.2 electron followed the gradient poorly.", "The remaining notes are on the crystal's structure and ground state.", "Without a U, the gap in r²SCAN of a compound with moments on an open d shell can be several times too narrow."]}, "run_times": {"this_property": ["r²SCAN single point with electric field gradients (30 atoms, 256 k-points, spin-polarised): 95 s on 16 vCPUs (Intel Xeon).", "r²SCAN single point (30 atoms, 256 k-points, spin-polarised): 2.7 min on 16 vCPUs (Intel Xeon).", "Together these used 69 vCPU-minutes."]}}